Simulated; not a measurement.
{"formula": "Na3Fe(PO4)2", "space_group": "C2/c", "property": "altermagnetism and spin splitting", "method": {"name": "r²SCAN+U (U = 2.5 eV on Fe)", "program": "dft", "known_error": "Its classing of a given order agreed with a second analysis for all 137 antiferromagnets in our tests, so it is as sure as the calculated order and structure."}, "notes": ["The remaining notes are on the crystal's structure and ground state.", "In our tests on oxides, the gap in r²SCAN with a U missed measured ones by 0.5 eV on average, and was about as often too wide as too narrow.", "r²SCAN+U can choose the wrong magnetic order, or give one to a crystal that really has none."], "values": {"is_altermagnet": false, "largest_spin_moment_within_a_sphere_μB": 4.06, "best_other_order_less_best_altermagnet_meV_per_magnetic_atom": -6.5}, "structure": {"cell": {"a": 9.087, "b": 5.032, "c": 13.806, "beta": 91.54}, "sites": [["Na", "4e", 0, 0.0514, 0.25], ["Na", "8f", 0.1694, 0.4554, 0.633], ["Fe", "4a", 0, 0, 0], ["P", "8f", 0.1692, 0.4782, 0.8865], ["O", "8f", 0.0759, 0.2185, 0.8839], ["O", "8f", 0.1105, 0.3298, 0.4634], ["O", "8f", 0.1669, 0.3851, 0.2888], ["O", "8f", 0.1698, 0.1029, 0.0858]], "relaxed_in": "r²SCAN+U (U = 2.5 eV on Fe)", "starting_structure": "a calculated one from the Materials Project"}, "ground_state": {"method": "r²SCAN+U", "program": "dft", "energy_above_hull_meV_per_atom": 0, "magnetic_order": "antiferromagnetic"}, "notes_on_the_results": {"notes": ["In the calculated order, spins are parallel out to 5.03 Å, and opposed in all of the Fe–Fe pairs at 5.19 Å and in none at 6.90 Å. The real crystal's pattern can be another.", "It isn't an altermagnet, since a translation takes one spin's atoms to the other's, which makes the two spins' bands the same at every k-point. Of the orders that were searched, the best altermagnet lies 6.5 meV per Fe higher. That compares the best order of each sort on the structure and k-points of the search's rougher runs, and so leaves out what each gains by relaxing."]}}